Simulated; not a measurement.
{"series": "Quadrupole couplings: oxygen vacancies in amorphous In–Ga–Zn oxide (In:Ga:Zn = 2:1:1)", "what_changes": "the site", "about": "These values are gathered from the members' own records, and the series may have further members that aren't given here. A pair of members is compared in the methods that have both. The methods disagree on it if two put it in opposite orders, each by more than any stated margin, and it's otherwise too close to tell if one is within that margin. Signs are counted likewise. A percentage is null where the mean size is within the margin. Agreement between methods doesn't show that they're right.", "quantities": [{"quantity": "the size of ¹¹⁵In's C_Q at a metal with a share of the trapped electrons at charge 0, in MHz", "methods_and_checks": ["Plane-wave PAW DFT in VASP 6.6.1, with the potentials In_d, Ga_d_GW, Zn, O and H, at 450 eV, in a periodic amorphous cell of about 72 metal atoms, made self-consistent at the one k-point (¼, ¼, ¼). Each run begins with a rough one in PBEsol, which in a charged cell gives a BRMIX warning, as it starts from neutral atoms. Every run is a single point at a structure that r²SCAN relaxed in our DFT code, in a cell that a learned potential had quenched. A defect's structure is a minimum from a search about one site. It needn't be the lowest there, nor its charge the stable one. The cell has one defect for about 100 O, and a uniform background cancels any charge. Its O are matched to the perfect film's by the least movement, which also names any vacant site, and a distance from the defect is from the nearest of that site and its H. r²SCAN and LAK are meta-GGAs, and HSE06 is a screened hybrid. A quadrupole coupling, as NMR sees it, is C_Q = eQV_zz/h, where V_zz is the largest principal value in size of the electric field gradient at the nucleus, with the atoms at rest and no spin. η is that tensor's asymmetry, from 0 to 1, and near 1 the sign of C_Q means little. Phys. 116, 1328, 2018), the last good to 8%. The cores are frozen, so their polarisation is left out. The atoms described are any H, any hydroxyl's O, the nearest metal to any H on metal and, where electrons are trapped, the nearby metal or pair of metals whose spheres gain most s electrons in r²SCAN. Beside an H, those must also match the metals that hold the electrons in our DFT code. If that leaves no O or no metal, the most changed one is added, which is that within 4 Å whose 1s level the defect moves most, up or down. In, Ga and Zn count as bonded to O within 2.65, 2.35 and 2.5 Å, and to H within 2.45, 2.2 and 2.25, and H to O within 1.3. Against PySCF's r²SCAN with all electrons in 11 small molecules, the gradients at In, Ga and Zn were on average 10 to 12% too small with the usual potentials, and 2 to 4% with semicore ones, which free the next s and p shells. With either they were about 4% too small at O, and 3% too large at H. In four cells of amorphous InGaZnO₄, semicore potentials raised In's by 10%, Ga's by 9% and Zn's by 4%. No value here is corrected for that. In five defects' cells with the usual potentials, a cutoff of 600 eV or four k-points moved an element's in r²SCAN by under 1% on average. No larger cell was tried, and no second code has repeated a film. Against seven measured couplings of Zn, Ga and O in crystalline oxides and hydroxides, r²SCAN's median miss was 20%, which misses our bar of 15%, LAK's 20% and HSE06's 18%. r²SCAN's were 20 to 26% too small at three Ga, 43% at the one Zn, and up to 17% too large at three O. With semicore potentials, which we tried afterwards, its median miss was 18%. We found none at In or H, or in a film."], "members": [{"member": "cell 1, site 106, In 29 (4 O)", "r²SCAN": 167.0, "LAK": 181.0, "HSE06": 181.0}, {"member": "cell 1, site 106, In 5 (4 O)", "r²SCAN": 129.0, "LAK": 124.0, "HSE06": 136.0}, {"member": "cell 1, site 144, In 17 (3 O)", "r²SCAN": 220.0, "LAK": 230.0, "HSE06": 236.0}, {"member": "cell 1, site 74, In 14 (5 O)"}, {"member": "cell 1, site 85, In 1 (5 O)", "note": "Its form leaves a lasting rearrangement of the film.", "r²SCAN": 344.0, "LAK": 358.0}, {"member": "cell 1, site 85, In 27 (4 O)", "note": "Its form leaves a lasting rearrangement of the film.", "r²SCAN": 251.0, "LAK": 255.0, "HSE06": 266.0}, {"note": "Its form leaves a lasting rearrangement of the film."}, {"member": "cell 2, site 155, In 15 (5 O)", "note": "Its form is shallow in r²SCAN, and may ionise in a larger cell.", "r²SCAN": 133.0, "HSE06": 136.0}, {"member": "cell 2, site 84, In 2 (5 O)", "note": "Its form is shallow in r²SCAN, and may ionise in a larger cell. Its form lies over another that a wider search found at its site.", "r²SCAN": 230.0, "LAK": 244.0, "HSE06": 252.0}, {"member": "cell 2, site 84, from a later search, In 0 (4 O)", "note": "Its form leaves a lasting rearrangement of the film."}, {"member": "cell 2, site 84, from a later search, In 2 (5 O)", "note": "Its form leaves a lasting rearrangement of the film."}, {"member": "cell 3, site 80, In 24 (4 O)", "r²SCAN": 190.0, "LAK": 205.0, "HSE06": 203.0}, {"member": "cell 3, site 80, In 35 (5 O)", "r²SCAN": 372.0, "LAK": 381.0, "HSE06": 393.0}, {"member": "cell 4, site 132, In 10 (3 O)", "note": "Its form leaves a lasting rearrangement of the film.", "r²SCAN": 254.0, "LAK": 262.0, "HSE06": 269.0}, {"member": "cell 4, site 132, In 34 (4 O)", "note": "Its form leaves a lasting rearrangement of the film.", "r²SCAN": 277.0, "HSE06": 293.0}, {"member": "cell 4, site 79, In 12 (4 O)"}, {"member": "cell 5, site 170, In 15 (4 O)", "r²SCAN": 239.0, "LAK": 243.0, "HSE06": 254.0}, {"member": "cell 5, site 77, In 13 (4 O)", "r²SCAN": 279.0, "LAK": 280.0, "HSE06": 294.0}, {"member": "cell 5, site 92, In 8 (4 O)"}, {"r²SCAN": 244.0, "LAK": 260.0, "HSE06": 264.0}, {"member": "cell 6, site 140, In 9 (3 O)", "LAK": 191.0, "HSE06": 197.0}, {"member": "cell 6, site 99, In 33 (4 O)", "r²SCAN": 291.0, "LAK": 299.0, "HSE06": 312.0}, {"r²SCAN": 154.0, "LAK": 169.0, "HSE06": 168.0}, {"r²SCAN": 137.0, "LAK": 141.0, "HSE06": 148.0}, {"member": "cell 7, site 149, In 28 (4 O)", "note": "Its form is shallow in r²SCAN, and may ionise in a larger cell.", "r²SCAN": 141.0, "LAK": 145.0, "HSE06": 153.0}, {"member": "cell 7, site 90, In 9 (3 O)", "r²SCAN": 405.0, "LAK": 412.0, "HSE06": 433.0}, {"member": "cell 8, site 120, In 23 (4 O)", "r²SCAN": 242.0, "LAK": 246.0, "HSE06": 256.0}, {"member": "cell 8, site 152, In 19 (5 O)", "r²SCAN": 194.0, "HSE06": 205.0}, {"member": "cell 8, site 152, In 20 (4 O)", "r²SCAN": 339.0, "LAK": 357.0, "HSE06": 360.0}]}, {"quantity": "the size of ¹¹⁵In's C_Q at the most changed metal within 4 Å at charge +2, in MHz", "methods_and_checks": ["Plane-wave PAW DFT in VASP 6.6.1, with the potentials In_d, Ga_d_GW, Zn, O and H, at 450 eV, in a periodic amorphous cell of about 72 metal atoms, made self-consistent at the one k-point (¼, ¼, ¼). Each run begins with a rough one in PBEsol, which in a charged cell gives a BRMIX warning, as it starts from neutral atoms. Every run is a single point at a structure that r²SCAN relaxed in our DFT code, in a cell that a learned potential had quenched. A defect's structure is a minimum from a search about one site. It needn't be the lowest there, nor its charge the stable one. The cell has one defect for about 100 O, and a uniform background cancels any charge. Its O are matched to the perfect film's by the least movement, which also names any vacant site, and a distance from the defect is from the nearest of that site and its H. r²SCAN and LAK are meta-GGAs, and HSE06 is a screened hybrid. A quadrupole coupling, as NMR sees it, is C_Q = eQV_zz/h, where V_zz is the largest principal value in size of the electric field gradient at the nucleus, with the atoms at rest and no spin. η is that tensor's asymmetry, from 0 to 1, and near 1 the sign of C_Q means little. Phys. 116, 1328, 2018), the last good to 8%. The cores are frozen, so their polarisation is left out. The atoms described are any H, any hydroxyl's O, the nearest metal to any H on metal and, where electrons are trapped, the nearby metal or pair of metals whose spheres gain most s electrons in r²SCAN. Beside an H, those must also match the metals that hold the electrons in our DFT code. If that leaves no O or no metal, the most changed one is added, which is that within 4 Å whose 1s level the defect moves most, up or down. In, Ga and Zn count as bonded to O within 2.65, 2.35 and 2.5 Å, and to H within 2.45, 2.2 and 2.25, and H to O within 1.3. Against PySCF's r²SCAN with all electrons in 11 small molecules, the gradients at In, Ga and Zn were on average 10 to 12% too small with the usual potentials, and 2 to 4% with semicore ones, which free the next s and p shells. With either they were about 4% too small at O, and 3% too large at H. In four cells of amorphous InGaZnO₄, semicore potentials raised In's by 10%, Ga's by 9% and Zn's by 4%. No value here is corrected for that. In five defects' cells with the usual potentials, a cutoff of 600 eV or four k-points moved an element's in r²SCAN by under 1% on average. No larger cell was tried, and no second code has repeated a film. Against seven measured couplings of Zn, Ga and O in crystalline oxides and hydroxides, r²SCAN's median miss was 20%, which misses our bar of 15%, LAK's 20% and HSE06's 18%. r²SCAN's were 20 to 26% too small at three Ga, 43% at the one Zn, and up to 17% too large at three O. With semicore potentials, which we tried afterwards, its median miss was 18%. We found none at In or H, or in a film."], "members": [{"member": "cell 1, site 106, In 29 (4 O)", "r²SCAN": 251.0, "LAK": 248.0, "HSE06": 265.0}, {"member": "cell 1, site 85, In 27 (5 O)", "r²SCAN": 219.0, "LAK": 216.0, "HSE06": 234.0}, {"note": "Its form leaves a lasting rearrangement of the film.", "r²SCAN": 467.0, "LAK": 460.0, "HSE06": 488.0}, {"member": "cell 2, site 152, In 16 (5 O)", "r²SCAN": 358.0, "LAK": 355.0, "HSE06": 379.0}, {"r²SCAN": 465.0, "LAK": 457.0, "HSE06": 491.0}, {"member": "cell 4, site 79, In 12 (4 O)", "r²SCAN": 239.0, "LAK": 235.0, "HSE06": 252.0}, {"member": "cell 5, site 77, In 16 (4 O)", "note": "Its form leaves a lasting rearrangement of the film.", "r²SCAN": 225.0, "LAK": 221.0, "HSE06": 238.0}, {"member": "cell 5, site 92, In 31 (6 O)", "r²SCAN": 250.0, "LAK": 249.0, "HSE06": 261.0}, {"r²SCAN": 206.0}, {"member": "cell 6, site 140, In 9 (4 O)", "r²SCAN": 467.0, "LAK": 459.0, "HSE06": 492.0}, {"member": "cell 6, site 99, In 8 (5 O)", "r²SCAN": 278.0, "LAK": 273.0, "HSE06": 298.0}, {"note": "Its form leaves a lasting rearrangement of the film. Its form lies over another that a wider search found at its site."}, {"member": "cell 7, site 149, In 21 (4 O)", "note": "Its form leaves a lasting rearrangement of the film.", "r²SCAN": 298.0, "LAK": 294.0}, {"member": "cell 7, site 160, In 6 (5 O)", "r²SCAN": 162.0, "LAK": 162.0}, {"member": "cell 7, site 90, In 9 (6 O)", "r²SCAN": 242.0, "LAK": 238.0, "HSE06": 257.0}, {"note": "Its form leaves a lasting rearrangement of the film.", "r²SCAN": 257.0, "LAK": 254.0, "HSE06": 271.0}, {"member": "cell 8, site 152, In 8 (5 O)", "note": "Its form leaves a lasting rearrangement of the film.", "r²SCAN": 271.0, "LAK": 268.0, "HSE06": 290.0}]}, {"quantity": "the size of ¹⁷O's C_Q at the most changed O within 4 Å at charge 0, in MHz", "methods_and_checks": ["Plane-wave PAW DFT in VASP 6.6.1, with the potentials In_d, Ga_d_GW, Zn, O and H, at 450 eV, in a periodic amorphous cell of about 72 metal atoms, made self-consistent at the one k-point (¼, ¼, ¼). Each run begins with a rough one in PBEsol, which in a charged cell gives a BRMIX warning, as it starts from neutral atoms. Every run is a single point at a structure that r²SCAN relaxed in our DFT code, in a cell that a learned potential had quenched. A defect's structure is a minimum from a search about one site. It needn't be the lowest there, nor its charge the stable one. The cell has one defect for about 100 O, and a uniform background cancels any charge. Its O are matched to the perfect film's by the least movement, which also names any vacant site, and a distance from the defect is from the nearest of that site and its H. r²SCAN and LAK are meta-GGAs, and HSE06 is a screened hybrid. A quadrupole coupling, as NMR sees it, is C_Q = eQV_zz/h, where V_zz is the largest principal value in size of the electric field gradient at the nucleus, with the atoms at rest and no spin. η is that tensor's asymmetry, from 0 to 1, and near 1 the sign of C_Q means little. Phys. 116, 1328, 2018), the last good to 8%. The cores are frozen, so their polarisation is left out. The atoms described are any H, any hydroxyl's O, the nearest metal to any H on metal and, where electrons are trapped, the nearby metal or pair of metals whose spheres gain most s electrons in r²SCAN. Beside an H, those must also match the metals that hold the electrons in our DFT code. If that leaves no O or no metal, the most changed one is added, which is that within 4 Å whose 1s level the defect moves most, up or down. In, Ga and Zn count as bonded to O within 2.65, 2.35 and 2.5 Å, and to H within 2.45, 2.2 and 2.25, and H to O within 1.3. Against PySCF's r²SCAN with all electrons in 11 small molecules, the gradients at In, Ga and Zn were on average 10 to 12% too small with the usual potentials, and 2 to 4% with semicore ones, which free the next s and p shells. With either they were about 4% too small at O, and 3% too large at H. In four cells of amorphous InGaZnO₄, semicore potentials raised In's by 10%, Ga's by 9% and Zn's by 4%. No value here is corrected for that. In five defects' cells with the usual potentials, a cutoff of 600 eV or four k-points moved an element's in r²SCAN by under 1% on average. No larger cell was tried, and no second code has repeated a film. Against seven measured couplings of Zn, Ga and O in crystalline oxides and hydroxides, r²SCAN's median miss was 20%, which misses our bar of 15%, LAK's 20% and HSE06's 18%. r²SCAN's were 20 to 26% too small at three Ga, 43% at the one Zn, and up to 17% too large at three O. With semicore potentials, which we tried afterwards, its median miss was 18%. We found none at In or H, or in a film."], "members": [{"member": "cell 1, site 106, O 93 (In3Ga)", "r²SCAN": 2.13, "LAK": 2.01, "HSE06": 2.26}, {"member": "cell 1, site 144, O 155 (In2Ga)", "r²SCAN": 4.06, "LAK": 3.75, "HSE06": 4.3}, {"member": "cell 1, site 74, O 77 (In3)", "r²SCAN": 4.22, "LAK": 4.03, "HSE06": 4.53}, {"member": "cell 1, site 85, O 169 (In3Zn)", "note": "Its form leaves a lasting rearrangement of the film.", "r²SCAN": 1.9, "LAK": 1.83, "HSE06": 2.03}, {"note": "Its form leaves a lasting rearrangement of the film.", "r²SCAN": 3.39, "LAK": 3.06, "HSE06": 3.62}, {"member": "cell 2, site 152, O 124 (In2Zn)", "r²SCAN": 3.55, "LAK": 3.37, "HSE06": 3.8}, {"member": "cell 2, site 155, O 78 (In2GaZn)", "note": "Its form is shallow in r²SCAN, and may ionise in a larger cell.", "r²SCAN": 3.84, "LAK": 3.59, "HSE06": 4.04}, {"member": "cell 2, site 84, O 79 (In2Ga)", "note": "Its form is shallow in r²SCAN, and may ionise in a larger cell. Its form lies over another that a wider search found at its site.", "r²SCAN": 4.74, "LAK": 4.37, "HSE06": 4.97}, {"note": "Its form leaves a lasting rearrangement of the film."}, {"r²SCAN": 2.34, "LAK": 2.08, "HSE06": 2.54}, {"member": "cell 3, site 140, O 79 (InGaZn2)", "r²SCAN": 1.81, "LAK": 1.71, "HSE06": 1.91}, {"r²SCAN": 3.63, "LAK": 3.36, "HSE06": 3.95}, {"member": "cell 3, site 80, O 94 (In2GaZn)", "r²SCAN": 2.23, "LAK": 2.18, "HSE06": 2.27}, {"member": "cell 4, site 132, O 113 (In2Zn)", "note": "Its form leaves a lasting rearrangement of the film.", "r²SCAN": 5.1, "LAK": 4.81, "HSE06": 5.31}, {"member": "cell 4, site 151, O 145 (InGa2)", "r²SCAN": 4.94, "LAK": 4.68, "HSE06": 5.09}, {"r²SCAN": 2.64, "LAK": 2.6, "HSE06": 2.67}, {"member": "cell 4, site 79, O 127 (In2Zn)", "r²SCAN": 5.88, "LAK": 5.51, "HSE06": 6.22}, {"r²SCAN": 3.53, "LAK": 3.4, "HSE06": 3.57}, {"member": "cell 5, site 170, O 151 (In2GaZn)", "r²SCAN": 2.66, "LAK": 2.45}, {"member": "cell 5, site 77, O 93 (In2Zn2)", "r²SCAN": 2.06, "LAK": 1.89, "HSE06": 2.1}, {"member": "cell 5, site 92, O 120 (In3)", "r²SCAN": 4.51, "LAK": 4.05, "HSE06": 4.79}, {"r²SCAN": 2.05, "LAK": 2.0, "HSE06": 2.06}, {"r²SCAN": 2.18, "LAK": 2.12, "HSE06": 2.25}, {"member": "cell 6, site 140, O 105 (In3Ga)", "r²SCAN": 1.72, "LAK": 1.63, "HSE06": 1.81}, {"member": "cell 6, site 99, O 153 (InGaZn)", "r²SCAN": 5.88, "LAK": 5.51, "HSE06": 6.05}, {"r²SCAN": 2.34, "LAK": 2.24, "HSE06": 2.5}, {"member": "cell 7, site 149, O 76 (In4)", "note": "Its form is shallow in r²SCAN, and may ionise in a larger cell.", "r²SCAN": 2.21, "LAK": 2.05, "HSE06": 2.28}, {"member": "cell 7, site 160, O 145 (In2Ga)", "r²SCAN": 3.31, "LAK": 3.23, "HSE06": 3.43}, {"member": "cell 7, site 90, O 72 (In3Zn)", "r²SCAN": 2.7, "LAK": 2.58}, {"member": "cell 8, site 120, O 137 (InGaZn2)", "r²SCAN": 2.51, "LAK": 2.48, "HSE06": 2.55}, {"member": "cell 8, site 126, O 152 (InGaZn)", "r²SCAN": 2.26, "LAK": 2.2, "HSE06": 2.33}, {"r²SCAN": 3.62, "LAK": 3.33, "HSE06": 3.81}, {"member": "cell 8, site 152, O 154 (In3Zn)", "r²SCAN": 2.69, "LAK": 2.59, "HSE06": 2.78}]}, {"quantity": "the size of ¹⁷O's C_Q at the most changed O within 4 Å at charge +2, in MHz", "methods_and_checks": ["Plane-wave PAW DFT in VASP 6.6.1, with the potentials In_d, Ga_d_GW, Zn, O and H, at 450 eV, in a periodic amorphous cell of about 72 metal atoms, made self-consistent at the one k-point (¼, ¼, ¼). Each run begins with a rough one in PBEsol, which in a charged cell gives a BRMIX warning, as it starts from neutral atoms. Every run is a single point at a structure that r²SCAN relaxed in our DFT code, in a cell that a learned potential had quenched. A defect's structure is a minimum from a search about one site. It needn't be the lowest there, nor its charge the stable one. The cell has one defect for about 100 O, and a uniform background cancels any charge. Its O are matched to the perfect film's by the least movement, which also names any vacant site, and a distance from the defect is from the nearest of that site and its H. r²SCAN and LAK are meta-GGAs, and HSE06 is a screened hybrid. A quadrupole coupling, as NMR sees it, is C_Q = eQV_zz/h, where V_zz is the largest principal value in size of the electric field gradient at the nucleus, with the atoms at rest and no spin. η is that tensor's asymmetry, from 0 to 1, and near 1 the sign of C_Q means little. Phys. 116, 1328, 2018), the last good to 8%. The cores are frozen, so their polarisation is left out. The atoms described are any H, any hydroxyl's O, the nearest metal to any H on metal and, where electrons are trapped, the nearby metal or pair of metals whose spheres gain most s electrons in r²SCAN. Beside an H, those must also match the metals that hold the electrons in our DFT code. If that leaves no O or no metal, the most changed one is added, which is that within 4 Å whose 1s level the defect moves most, up or down. In, Ga and Zn count as bonded to O within 2.65, 2.35 and 2.5 Å, and to H within 2.45, 2.2 and 2.25, and H to O within 1.3. Against PySCF's r²SCAN with all electrons in 11 small molecules, the gradients at In, Ga and Zn were on average 10 to 12% too small with the usual potentials, and 2 to 4% with semicore ones, which free the next s and p shells. With either they were about 4% too small at O, and 3% too large at H. In four cells of amorphous InGaZnO₄, semicore potentials raised In's by 10%, Ga's by 9% and Zn's by 4%. No value here is corrected for that. In five defects' cells with the usual potentials, a cutoff of 600 eV or four k-points moved an element's in r²SCAN by under 1% on average. No larger cell was tried, and no second code has repeated a film. Against seven measured couplings of Zn, Ga and O in crystalline oxides and hydroxides, r²SCAN's median miss was 20%, which misses our bar of 15%, LAK's 20% and HSE06's 18%. r²SCAN's were 20 to 26% too small at three Ga, 43% at the one Zn, and up to 17% too large at three O. With semicore potentials, which we tried afterwards, its median miss was 18%. We found none at In or H, or in a film."], "members": [{"member": "cell 1, site 106, O 97 (In2Ga)", "r²SCAN": 6.45, "LAK": 5.99, "HSE06": 6.75}, {"member": "cell 1, site 144, O 127 (In2Ga)", "note": "Its form lies over another that a wider search found at its site. Its form relaxes to another structure in HSE06.", "r²SCAN": 4.93, "LAK": 4.62, "HSE06": 5.16}, {"member": "cell 1, site 144, from a later search, O 127 (In2Ga)", "r²SCAN": 4.81, "LAK": 4.5, "HSE06": 5.03}, {"member": "cell 1, site 74, O 148 (Ga2Zn2)", "note": "Its form leaves a lasting rearrangement of the film.", "r²SCAN": 2.28, "LAK": 2.14, "HSE06": 2.36}, {"member": "cell 1, site 85, O 85 (In3Ga)", "r²SCAN": 3.69, "LAK": 3.53, "HSE06": 3.86}, {"note": "Its form leaves a lasting rearrangement of the film.", "r²SCAN": 0.41, "LAK": 0.49, "HSE06": 0.39}, {"member": "cell 2, site 152, O 114 (In3)", "r²SCAN": 5.33, "LAK": 4.83, "HSE06": 5.67}, {"member": "cell 2, site 155, O 136 (InGaZn)", "note": "Its form leaves a lasting rearrangement of the film.", "r²SCAN": 3.61, "LAK": 3.22, "HSE06": 3.84}, {"r²SCAN": 2.56, "LAK": 2.52, "HSE06": 2.58}, {"r²SCAN": 3.61, "LAK": 3.47, "HSE06": 3.7}, {"member": "cell 3, site 140, O 152 (InZn3)", "note": "Its form leaves a lasting rearrangement of the film.", "r²SCAN": 2.85, "LAK": 2.61, "HSE06": 3.0}, {"note": "Its form leaves a lasting rearrangement of the film. Its form lies over another that a wider search found at its site.", "r²SCAN": 3.96, "LAK": 3.66, "HSE06": 4.15}, {"note": "Its form leaves a lasting rearrangement of the film.", "r²SCAN": 3.99, "LAK": 3.69, "HSE06": 4.18}, {"member": "cell 3, site 80, O 94 (In2GaZn)", "note": "Its form leaves a lasting rearrangement of the film. Its form lies over another that a wider search found at its site.", "r²SCAN": 4.31, "LAK": 4.06, "HSE06": 4.49}, {"member": "cell 3, site 80, from a later search, O 94 (In2GaZn)", "note": "Its form leaves a lasting rearrangement of the film.", "r²SCAN": 0.95, "LAK": 0.9, "HSE06": 0.93}, {"member": "cell 4, site 132, O 152 (InGaZn)", "r²SCAN": 4.0, "LAK": 3.67, "HSE06": 4.19}, {"member": "cell 4, site 151, O 145 (In2Ga2)", "r²SCAN": 2.66, "LAK": 2.63, "HSE06": 2.69}, {"note": "Its form leaves a lasting rearrangement of the film.", "r²SCAN": 2.19, "LAK": 2.17, "HSE06": 2.18}, {"member": "cell 4, site 79, O 95 (In2Zn2)", "r²SCAN": 5.42, "LAK": 5.17, "HSE06": 5.69}, {"r²SCAN": 4.06, "LAK": 4.03, "HSE06": 4.1}, {"member": "cell 5, site 170, O 126 (InGaZn2)", "note": "Its form leaves a lasting rearrangement of the film.", "r²SCAN": 2.54, "LAK": 2.32, "HSE06": 2.7}, {"member": "cell 5, site 77, O 128 (In4)", "note": "Its form leaves a lasting rearrangement of the film.", "r²SCAN": 2.34, "LAK": 2.29, "HSE06": 2.37}, {"member": "cell 5, site 92, O 82 (In2Ga)", "r²SCAN": 4.41, "LAK": 3.94}, {"note": "Its form leaves a lasting rearrangement of the film.", "r²SCAN": 2.4, "LAK": 2.35, "HSE06": 2.39}, {"r²SCAN": 2.48, "LAK": 2.33, "HSE06": 2.58}, {"r²SCAN": 4.95, "LAK": 4.58, "HSE06": 5.14}, {"member": "cell 6, site 99, O 153 (InGaZn)", "r²SCAN": 5.74, "LAK": 5.43, "HSE06": 5.91}, {"note": "Its form leaves a lasting rearrangement of the film. Its form lies over another that a wider search found at its site."}, {"member": "cell 7, site 149, O 160 (In2Zn2)", "note": "Its form leaves a lasting rearrangement of the film.", "r²SCAN": 1.05, "LAK": 1.03, "HSE06": 1.07}, {"member": "cell 7, site 160, O 123 (InGa2Zn)", "r²SCAN": 3.3, "LAK": 3.15, "HSE06": 3.41}, {"member": "cell 7, site 90, O 152 (In2GaZn)", "r²SCAN": 3.59, "LAK": 3.5, "HSE06": 3.64}, {"member": "cell 8, site 120, O 125 (InGa2)", "r²SCAN": 3.78, "LAK": 3.48, "HSE06": 3.99}, {"note": "Its form leaves a lasting rearrangement of the film.", "r²SCAN": 3.44, "LAK": 3.24, "HSE06": 3.61}, {"member": "cell 8, site 152, O 154 (In3Zn)", "note": "Its form leaves a lasting rearrangement of the film.", "r²SCAN": 1.38, "LAK": 1.29, "HSE06": 1.43}]}, {"quantity": "the size of ⁶⁷Zn's C_Q at the most changed metal within 4 Å at charge +2, in MHz", "methods_and_checks": ["Plane-wave PAW DFT in VASP 6.6.1, with the potentials In_d, Ga_d_GW, Zn, O and H, at 450 eV, in a periodic amorphous cell of about 72 metal atoms, made self-consistent at the one k-point (¼, ¼, ¼). Each run begins with a rough one in PBEsol, which in a charged cell gives a BRMIX warning, as it starts from neutral atoms. Every run is a single point at a structure that r²SCAN relaxed in our DFT code, in a cell that a learned potential had quenched. A defect's structure is a minimum from a search about one site. It needn't be the lowest there, nor its charge the stable one. The cell has one defect for about 100 O, and a uniform background cancels any charge. Its O are matched to the perfect film's by the least movement, which also names any vacant site, and a distance from the defect is from the nearest of that site and its H. r²SCAN and LAK are meta-GGAs, and HSE06 is a screened hybrid. A quadrupole coupling, as NMR sees it, is C_Q = eQV_zz/h, where V_zz is the largest principal value in size of the electric field gradient at the nucleus, with the atoms at rest and no spin. η is that tensor's asymmetry, from 0 to 1, and near 1 the sign of C_Q means little. Phys. 116, 1328, 2018), the last good to 8%. The cores are frozen, so their polarisation is left out. The atoms described are any H, any hydroxyl's O, the nearest metal to any H on metal and, where electrons are trapped, the nearby metal or pair of metals whose spheres gain most s electrons in r²SCAN. Beside an H, those must also match the metals that hold the electrons in our DFT code. If that leaves no O or no metal, the most changed one is added, which is that within 4 Å whose 1s level the defect moves most, up or down. In, Ga and Zn count as bonded to O within 2.65, 2.35 and 2.5 Å, and to H within 2.45, 2.2 and 2.25, and H to O within 1.3. Against PySCF's r²SCAN with all electrons in 11 small molecules, the gradients at In, Ga and Zn were on average 10 to 12% too small with the usual potentials, and 2 to 4% with semicore ones, which free the next s and p shells. With either they were about 4% too small at O, and 3% too large at H. In four cells of amorphous InGaZnO₄, semicore potentials raised In's by 10%, Ga's by 9% and Zn's by 4%. No value here is corrected for that. In five defects' cells with the usual potentials, a cutoff of 600 eV or four k-points moved an element's in r²SCAN by under 1% on average. No larger cell was tried, and no second code has repeated a film. Against seven measured couplings of Zn, Ga and O in crystalline oxides and hydroxides, r²SCAN's median miss was 20%, which misses our bar of 15%, LAK's 20% and HSE06's 18%. r²SCAN's were 20 to 26% too small at three Ga, 43% at the one Zn, and up to 17% too large at three O. With semicore potentials, which we tried afterwards, its median miss was 18%. We found none at In or H, or in a film."], "members": [{"member": "cell 1, site 144, Zn 68 (3 O)", "note": "Its form lies over another that a wider search found at its site. Its form relaxes to another structure in HSE06.", "r²SCAN": 52.8, "LAK": 53.7, "HSE06": 53.4}, {"member": "cell 1, site 144, from a later search, Zn 68 (4 O)", "r²SCAN": 26.7, "LAK": 26.9, "HSE06": 27.9}, {"member": "cell 1, site 74, Zn 58 (4 O)", "note": "Its form leaves a lasting rearrangement of the film.", "r²SCAN": 17.5, "LAK": 17.9, "HSE06": 17.8}, {"member": "cell 2, site 155, Zn 66 (3 O)", "note": "Its form leaves a lasting rearrangement of the film.", "r²SCAN": 60.6, "LAK": 61.5, "HSE06": 60.6}, {"member": "cell 2, site 84, Zn 65 (5 O)", "r²SCAN": 20.1, "LAK": 20.6, "HSE06": 20.3}, {"member": "cell 3, site 140, Zn 68 (4 O)", "note": "Its form leaves a lasting rearrangement of the film.", "r²SCAN": 32.2, "LAK": 33.0, "HSE06": 32.7}, {"note": "Its form leaves a lasting rearrangement of the film.", "r²SCAN": 36.2, "LAK": 36.5, "HSE06": 38.2}, {"member": "cell 4, site 132, Zn 59 (4 O)", "r²SCAN": 18.3, "LAK": 18.5, "HSE06": 19.3}, {"note": "Its form leaves a lasting rearrangement of the film.", "r²SCAN": 26.6, "LAK": 27.1, "HSE06": 27.3}, {"member": "cell 5, site 170, Zn 62 (4 O)", "note": "Its form leaves a lasting rearrangement of the film.", "r²SCAN": 32.8, "LAK": 33.5, "HSE06": 33.4}, {"note": "Its form leaves a lasting rearrangement of the film.", "r²SCAN": 23.9, "LAK": 24.2, "HSE06": 24.8}, {"member": "cell 8, site 120, Zn 59 (3 O)", "r²SCAN": 47.1, "LAK": 47.8, "HSE06": 48.3}], "agreement": {"margin": 0.2, "all methods": {"on_each_member's_sign": {"disagree": 0}, "on_each_pair's_order": {"agree": 65, "disagree": 0, "too_close_to_tell": 1}}, "LAK against r²SCAN": {"on_each_member's_sign": {"disagree": 0}, "on_each_pair's_order": {"agree": 65, "disagree": 0, "too_close_to_tell": 1}, "mean_difference": 0.533, "mean_absolute_difference_as_percent_of_the_mean_size": 1.6, "mean_absolute_difference_in_changes_between_members_as_percent_of_their_mean_size": 1.9}, "HSE06 against r²SCAN": {"on_each_member's_sign": {"disagree": 0}, "on_each_pair's_order": {"agree": 65, "disagree": 0, "too_close_to_tell": 1}, "mean_difference": 0.767, "mean_absolute_difference_as_percent_of_the_mean_size": 2.3, "mean_absolute_difference_in_changes_between_members_as_percent_of_their_mean_size": 3.9}}}, {"quantity": "the size of ⁶⁷Zn's C_Q at a metal with a share of the trapped electrons at charge 0, in MHz", "methods_and_checks": ["Plane-wave PAW DFT in VASP 6.6.1, with the potentials In_d, Ga_d_GW, Zn, O and H, at 450 eV, in a periodic amorphous cell of about 72 metal atoms, made self-consistent at the one k-point (¼, ¼, ¼). Each run begins with a rough one in PBEsol, which in a charged cell gives a BRMIX warning, as it starts from neutral atoms. Every run is a single point at a structure that r²SCAN relaxed in our DFT code, in a cell that a learned potential had quenched. A defect's structure is a minimum from a search about one site. It needn't be the lowest there, nor its charge the stable one. The cell has one defect for about 100 O, and a uniform background cancels any charge. Its O are matched to the perfect film's by the least movement, which also names any vacant site, and a distance from the defect is from the nearest of that site and its H. r²SCAN and LAK are meta-GGAs, and HSE06 is a screened hybrid. A quadrupole coupling, as NMR sees it, is C_Q = eQV_zz/h, where V_zz is the largest principal value in size of the electric field gradient at the nucleus, with the atoms at rest and no spin. η is that tensor's asymmetry, from 0 to 1, and near 1 the sign of C_Q means little. Phys. 116, 1328, 2018), the last good to 8%. The cores are frozen, so their polarisation is left out. The atoms described are any H, any hydroxyl's O, the nearest metal to any H on metal and, where electrons are trapped, the nearby metal or pair of metals whose spheres gain most s electrons in r²SCAN. Beside an H, those must also match the metals that hold the electrons in our DFT code. If that leaves no O or no metal, the most changed one is added, which is that within 4 Å whose 1s level the defect moves most, up or down. In, Ga and Zn count as bonded to O within 2.65, 2.35 and 2.5 Å, and to H within 2.45, 2.2 and 2.25, and H to O within 1.3. Against PySCF's r²SCAN with all electrons in 11 small molecules, the gradients at In, Ga and Zn were on average 10 to 12% too small with the usual potentials, and 2 to 4% with semicore ones, which free the next s and p shells. With either they were about 4% too small at O, and 3% too large at H. In four cells of amorphous InGaZnO₄, semicore potentials raised In's by 10%, Ga's by 9% and Zn's by 4%. No value here is corrected for that. In five defects' cells with the usual potentials, a cutoff of 600 eV or four k-points moved an element's in r²SCAN by under 1% on average. No larger cell was tried, and no second code has repeated a film. Against seven measured couplings of Zn, Ga and O in crystalline oxides and hydroxides, r²SCAN's median miss was 20%, which misses our bar of 15%, LAK's 20% and HSE06's 18%. r²SCAN's were 20 to 26% too small at three Ga, 43% at the one Zn, and up to 17% too large at three O. With semicore potentials, which we tried afterwards, its median miss was 18%. We found none at In or H, or in a film."], "members": [{"member": "cell 1, site 74, Zn 69 (3 O)", "r²SCAN": 14.6, "LAK": 15.8, "HSE06": 16.1}, {"member": "cell 2, site 84, Zn 65 (3 O)", "note": "Its form is shallow in r²SCAN, and may ionise in a larger cell. Its form lies over another that a wider search found at its site.", "r²SCAN": 16.3, "LAK": 15.9, "HSE06": 16.2}, {"r²SCAN": 18.8, "LAK": 19.3, "HSE06": 19.4}, {"r²SCAN": 44.8, "LAK": 45.9, "HSE06": 45.9}, {"member": "cell 5, site 77, Zn 68 (3 O)", "r²SCAN": 24.0, "HSE06": 24.8}, {"member": "cell 7, site 149, Zn 67 (3 O)", "note": "Its form is shallow in r²SCAN, and may ionise in a larger cell.", "r²SCAN": 17.1, "LAK": 16.4, "HSE06": 16.9}]}, {"quantity": "the size of ⁷¹Ga's C_Q at a metal with a share of the trapped electrons at charge 0, in MHz", "methods_and_checks": ["Plane-wave PAW DFT in VASP 6.6.1, with the potentials In_d, Ga_d_GW, Zn, O and H, at 450 eV, in a periodic amorphous cell of about 72 metal atoms, made self-consistent at the one k-point (¼, ¼, ¼). Each run begins with a rough one in PBEsol, which in a charged cell gives a BRMIX warning, as it starts from neutral atoms. Every run is a single point at a structure that r²SCAN relaxed in our DFT code, in a cell that a learned potential had quenched. A defect's structure is a minimum from a search about one site. It needn't be the lowest there, nor its charge the stable one. The cell has one defect for about 100 O, and a uniform background cancels any charge. Its O are matched to the perfect film's by the least movement, which also names any vacant site, and a distance from the defect is from the nearest of that site and its H. r²SCAN and LAK are meta-GGAs, and HSE06 is a screened hybrid. A quadrupole coupling, as NMR sees it, is C_Q = eQV_zz/h, where V_zz is the largest principal value in size of the electric field gradient at the nucleus, with the atoms at rest and no spin. η is that tensor's asymmetry, from 0 to 1, and near 1 the sign of C_Q means little. Phys. 116, 1328, 2018), the last good to 8%. The cores are frozen, so their polarisation is left out. The atoms described are any H, any hydroxyl's O, the nearest metal to any H on metal and, where electrons are trapped, the nearby metal or pair of metals whose spheres gain most s electrons in r²SCAN. Beside an H, those must also match the metals that hold the electrons in our DFT code. If that leaves no O or no metal, the most changed one is added, which is that within 4 Å whose 1s level the defect moves most, up or down. In, Ga and Zn count as bonded to O within 2.65, 2.35 and 2.5 Å, and to H within 2.45, 2.2 and 2.25, and H to O within 1.3. Against PySCF's r²SCAN with all electrons in 11 small molecules, the gradients at In, Ga and Zn were on average 10 to 12% too small with the usual potentials, and 2 to 4% with semicore ones, which free the next s and p shells. With either they were about 4% too small at O, and 3% too large at H. In four cells of amorphous InGaZnO₄, semicore potentials raised In's by 10%, Ga's by 9% and Zn's by 4%. No value here is corrected for that. In five defects' cells with the usual potentials, a cutoff of 600 eV or four k-points moved an element's in r²SCAN by under 1% on average. No larger cell was tried, and no second code has repeated a film. Against seven measured couplings of Zn, Ga and O in crystalline oxides and hydroxides, r²SCAN's median miss was 20%, which misses our bar of 15%, LAK's 20% and HSE06's 18%. r²SCAN's were 20 to 26% too small at three Ga, 43% at the one Zn, and up to 17% too large at three O. With semicore potentials, which we tried afterwards, its median miss was 18%. We found none at In or H, or in a film."], "members": [{"member": "cell 2, site 152, Ga 43 (3 O)", "r²SCAN": 19.7, "LAK": 21.1, "HSE06": 20.6}, {"member": "cell 2, site 152, Ga 49 (3 O)", "r²SCAN": 11.7, "LAK": 10.9}, {"member": "cell 2, site 155, Ga 46 (3 O)", "note": "Its form is shallow in r²SCAN, and may ionise in a larger cell.", "r²SCAN": 14.9, "LAK": 14.5, "HSE06": 15.3}, {"member": "cell 3, site 140, Ga 38 (3 O)", "LAK": 26.3, "HSE06": 26.5}, {"r²SCAN": 26.6, "LAK": 27.6, "HSE06": 27.3}, {"member": "cell 4, site 151, Ga 47 (4 O)", "r²SCAN": 11.9, "LAK": 13.8, "HSE06": 13.1}, {"member": "cell 4, site 79, Ga 42 (3 O)", "r²SCAN": 13.7, "LAK": 14.7, "HSE06": 14.4}, {"r²SCAN": 15.3, "LAK": 16.9, "HSE06": 16.4}, {"member": "cell 5, site 170, Ga 53 (3 O)", "r²SCAN": 19.6, "LAK": 20.0, "HSE06": 20.1}, {"member": "cell 5, site 92, Ga 41 (3 O)", "r²SCAN": 15.7, "LAK": 15.8, "HSE06": 16.2}, {"r²SCAN": 18.5, "LAK": 19.3, "HSE06": 19.3}, {"member": "cell 6, site 140, Ga 40 (3 O)", "r²SCAN": 20.6, "LAK": 22.2, "HSE06": 21.8}, {"member": "cell 6, site 99, Ga 36 (3 O)", "r²SCAN": 16.3, "LAK": 15.3}, {"member": "cell 7, site 160, Ga 37 (3 O)", "r²SCAN": 31.3, "LAK": 33.2, "HSE06": 32.9}, {"member": "cell 7, site 160, Ga 42 (3 O)", "r²SCAN": 18.3, "LAK": 18.9, "HSE06": 18.9}, {"member": "cell 7, site 90, Ga 39 (3 O)", "r²SCAN": 16.8, "LAK": 16.4, "HSE06": 17.6}, {"member": "cell 8, site 120, Ga 37 (3 O)", "r²SCAN": 20.6, "LAK": 22.3, "HSE06": 21.6}, {"member": "cell 8, site 126, Ga 39 (3 O)", "r²SCAN": 26.7, "LAK": 27.1, "HSE06": 27.8}, {"member": "cell 8, site 126, Ga 42 (3 O)", "r²SCAN": 25.6, "LAK": 26.7, "HSE06": 26.6}, {"r²SCAN": 19.2, "LAK": 20.5, "HSE06": 20.1}, {"r²SCAN": 18.6, "LAK": 19.0, "HSE06": 19.1}]}, {"quantity": "the size of ⁷¹Ga's C_Q at the most changed metal within 4 Å at charge +2, in MHz", "methods_and_checks": ["Plane-wave PAW DFT in VASP 6.6.1, with the potentials In_d, Ga_d_GW, Zn, O and H, at 450 eV, in a periodic amorphous cell of about 72 metal atoms, made self-consistent at the one k-point (¼, ¼, ¼). Each run begins with a rough one in PBEsol, which in a charged cell gives a BRMIX warning, as it starts from neutral atoms. Every run is a single point at a structure that r²SCAN relaxed in our DFT code, in a cell that a learned potential had quenched. A defect's structure is a minimum from a search about one site. It needn't be the lowest there, nor its charge the stable one. The cell has one defect for about 100 O, and a uniform background cancels any charge. Its O are matched to the perfect film's by the least movement, which also names any vacant site, and a distance from the defect is from the nearest of that site and its H. r²SCAN and LAK are meta-GGAs, and HSE06 is a screened hybrid. A quadrupole coupling, as NMR sees it, is C_Q = eQV_zz/h, where V_zz is the largest principal value in size of the electric field gradient at the nucleus, with the atoms at rest and no spin. η is that tensor's asymmetry, from 0 to 1, and near 1 the sign of C_Q means little. Phys. 116, 1328, 2018), the last good to 8%. The cores are frozen, so their polarisation is left out. The atoms described are any H, any hydroxyl's O, the nearest metal to any H on metal and, where electrons are trapped, the nearby metal or pair of metals whose spheres gain most s electrons in r²SCAN. Beside an H, those must also match the metals that hold the electrons in our DFT code. If that leaves no O or no metal, the most changed one is added, which is that within 4 Å whose 1s level the defect moves most, up or down. In, Ga and Zn count as bonded to O within 2.65, 2.35 and 2.5 Å, and to H within 2.45, 2.2 and 2.25, and H to O within 1.3. Against PySCF's r²SCAN with all electrons in 11 small molecules, the gradients at In, Ga and Zn were on average 10 to 12% too small with the usual potentials, and 2 to 4% with semicore ones, which free the next s and p shells. With either they were about 4% too small at O, and 3% too large at H. In four cells of amorphous InGaZnO₄, semicore potentials raised In's by 10%, Ga's by 9% and Zn's by 4%. No value here is corrected for that. In five defects' cells with the usual potentials, a cutoff of 600 eV or four k-points moved an element's in r²SCAN by under 1% on average. No larger cell was tried, and no second code has repeated a film. Against seven measured couplings of Zn, Ga and O in crystalline oxides and hydroxides, r²SCAN's median miss was 20%, which misses our bar of 15%, LAK's 20% and HSE06's 18%. r²SCAN's were 20 to 26% too small at three Ga, 43% at the one Zn, and up to 17% too large at three O. With semicore potentials, which we tried afterwards, its median miss was 18%. We found none at In or H, or in a film."], "members": [{"note": "Its form leaves a lasting rearrangement of the film. Its form lies over another that a wider search found at its site.", "r²SCAN": 12.1, "LAK": 12.1, "HSE06": 12.6}, {"member": "cell 3, site 80, Ga 52 (4 O)", "note": "Its form leaves a lasting rearrangement of the film. Its form lies over another that a wider search found at its site.", "r²SCAN": 17.5, "LAK": 17.6, "HSE06": 18.2}, {"member": "cell 3, site 80, from a later search, Ga 52 (4 O)", "note": "Its form leaves a lasting rearrangement of the film.", "r²SCAN": 20.7, "LAK": 20.7, "HSE06": 21.4}, {"member": "cell 4, site 151, Ga 47 (4 O)", "r²SCAN": 39.6, "LAK": 39.7, "HSE06": 40.7}, {"r²SCAN": 38.3, "LAK": 38.3, "HSE06": 39.5}], "agreement": {"margin": 0.2, "all methods": {"on_each_member's_sign": {"agree": 5, "disagree": 0}, "on_each_pair's_order": {"agree": 10, "disagree": 0}}, "LAK against r²SCAN": {"on_each_member's_sign": {"agree": 5, "disagree": 0}, "on_each_pair's_order": {"agree": 10, "disagree": 0}, "mean_difference": 0.04, "mean_absolute_difference_as_percent_of_the_mean_size": 0.2, "mean_absolute_difference_in_changes_between_members_as_percent_of_their_mean_size": 0.4}, "HSE06 against r²SCAN": {"on_each_member's_sign": {"agree": 5, "disagree": 0}, "on_each_pair's_order": {"agree": 10, "disagree": 0}, "mean_difference": 0.84, "mean_absolute_difference_as_percent_of_the_mean_size": 3.3, "mean_absolute_difference_in_changes_between_members_as_percent_of_their_mean_size": 2.4}}}]}